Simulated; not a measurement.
{"formula": "CoMnSe2", "space_group": "P-4m2", "property": "magnetic moments under pressure", "method": {"name": "r²SCAN+rVV10, from cells of slightly less and more volume with the shape and atoms relaxed, at 0 K", "program": "dft", "known_error": "In our tests of r²SCAN on three strongly magnetic metals, the net moment's fall with pressure was within 12% of the measured one in two of them, but three times too small in YFe₂, and in 29 crystals whose d ln m/d ln V was 1 or more, another meta-GGA found no magnetic order in half, and typically differed by a factor of two in the rest."}, "notes": ["Its molecules, chains or layers are only weakly bound to one another, so the modulus, and any slope per GPa, is rough.", "The remaining notes are on the crystal's structure and ground state.", "Without a U, r²SCAN+rVV10 can turn an insulating sulfide or selenide with moments into a metal, as r²SCAN did GaV₄S₈ in our tests, though most such metals had no gap in HSE06 either.", "r²SCAN+rVV10 can give a metal moments that are too large, or that the real one lacks, and can choose the wrong order.", "r²SCAN puts the magnetic metals Cr, Fe and Co too low in energy beside many of their compounds, so this crystal's energy above the hull may be too high."], "caution": "The crystal's structure or ground state is in some doubt; see the notes after the results.", "structure": {"cell": {"a": 4.071, "c": 5.292}, "sites": [["Co", "1a", 0, 0, 0], ["Mn", "1b", 0.5, 0.5, 0], ["Se", "2g", 0, 0.5, 0.2631]], "relaxed_in": "r²SCAN+rVV10", "starting_structure": "a calculated one from the Alexandria database"}, "values": {"log_moment_slope_with_log_volume": 0.2, "hydrostatic_bulk_modulus_GPa": 21.3}, "ground_state": {"method": "r²SCAN+rVV10", "program": "dft", "energy_above_hull_meV_per_atom": 111, "magnetic_order": "ferrimagnetic"}, "notes_on_the_results": {"notes": ["With 2% less and more volume (steps of 0.02 in ln V), and the shape and atoms relaxed, in the same magnetic order, the pressure changes by +0.46 and −0.40 GPa, which is a bulk modulus of 21.3 GPa. Each 1% of volume changes a by 0.13% and c by 0.74%.", "The integral of the spin density's size, which is 1.68 μB per atom, changes by −0.41% when squeezed and by +0.39% when stretched, so d ln m/d ln V is 0.20. The net moment doesn't change.", "The remaining notes are on the crystal's structure and ground state.", "The crystal's relaxation moved far from the starting structure.", "Another structure of this formula, one from the Materials Project in space group P-3m1, lies 41 meV per atom below the crystal."]}, "run_times": {"this_property": ["r²SCAN+rVV10 relaxation in a fixed cell, 5 runs (4 atoms, 2,304 k-points, spin-polarised): from 21 s (1 step) to 47 s (3 steps) on 16 vCPUs (AMD EPYC), summing to 2.5 min."]}}